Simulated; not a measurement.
{"formula": "La8RuIrPt2", "space_group": "P2/m", "property": "orbital make-up of the electronic states", "method": {"name": "r²SCAN, with Löwdin's projections of the states", "program": "our DFT code", "known_error": "In our tests on 61 crystals, our DFT code and VASP agreed within 0.05 eV on a centre and 1 point on a share nine times in ten, but another choice of orbitals often changes a share by 10 to 60% of itself, and typically moves a centre by 0.1 eV, or by 0.3 for an early metal's d and 0.7 for a metal's p."}, "notes": ["Our DFT code projects the states on free atoms' orbitals, made orthogonal by Löwdin's method, and our own script averages over energy, so counts and shares are approximate.", "A shell's centre is the mean energy of the middle 80% of its filled states, over all its element's atoms, and its marks are the means around their 10% and 90% points. Its count includes its share of the bonds, so a formally empty shell has one too.", "Energies are from the Fermi level, and states are counted down to −12 eV, or −17 for La 5d. A shell may have gaps between its marks, so its centre is a mean and needn't be a level. Weight in a distant band can pull a mark far out, and the centre too.", "Densities of states are of both spins, and are converged to about 5%, except beside narrow peaks and in dips. Those at the Fermi level are averaged over about 0.1 eV, so beside a steep edge they take in its tail.", "The rest of the states lies in shells that aren't named, such as most elements' outer s, or in no orbital, as between the atoms. Most metals' empty p shells aren't projected on, so their neighbours' counts and shares take in part of that weight.", "The d shell of La is wide enough to take in part of the neighbours' states, so its weight in the filled states and at the Fermi level can be too high.", "The f shell of La is empty in the free atom, so its count is mixed in from other states, and its weight in the filled states and at the Fermi level depends much on the projection.", "These states are calculated without spin–orbit coupling, which would split Ir 5d and Pt 5d."], "values": {"filled_shells": {"La 5d": {"electrons_per_atom": 2.1, "centre_eV": -1.89, "lower_mark_eV": -4.0, "upper_mark_eV": -0.2}, "La 4f": {"electrons_per_atom": 0.2, "centre_eV": -2.21, "lower_mark_eV": -4.0, "upper_mark_eV": -0.2}, "Ru 4d": {"electrons_per_atom": 7.4, "centre_eV": -2.13, "lower_mark_eV": -2.6, "upper_mark_eV": -1.6}, "Ir 5d": {"electrons_per_atom": 7.9, "centre_eV": -2.92, "lower_mark_eV": -3.4, "upper_mark_eV": -2.4}, "Pt 5d": {"electrons_per_atom": 8.8, "centre_eV": -3.88, "lower_mark_eV": -4.2, "upper_mark_eV": -3.4}}, "states_at_the_fermi_level_per_eV_per_atom": 0.79, "mean_states_per_eV_per_atom_in_ranges_from_the_fermi_level": {"−1.5 to 0 eV": 0.7, "−0.3 to 0 eV": 0.84, "0 to 0.3 eV": 0.77, "0 to 1.5 eV": 1.36}, "shares_at_the_fermi_level_percent": {"La 5d": 73, "La 4f": 7, "Pt 5d": 2, "Ru 4d": 1, "Ir 5d": 1, "the rest": 16}, "states_at_the_fermi_level_per_eV_per_atom_of_its_element": {"La 5d": 0.86, "La 4f": 0.079, "Ru 4d": 0.13, "Ir 5d": 0.092, "Pt 5d": 0.088}}, "structure": {"cell": {"a": 6.519, "b": 8.736, "c": 6.977, "beta": 92.38}, "sites": [["La", "2m", 0.3696, 0, 0.2495], ["La", "2n", 0.3718, 0.5, 0.251], ["La", "4o", 0.1331, 0.2464, 0.7741], ["Ru", "1a", 0, 0, 0], ["Ir", "1b", 0, 0.5, 0], ["Pt", "2l", 0.5, 0.25, 0.5]], "relaxed_in": "r²SCAN", "starting_structure": "a calculated one from the Alexandria database"}, "ground_state": {"method": "r²SCAN", "program": "our DFT code", "energy_above_hull_meV_per_atom": 46, "magnetic_order": "none"}, "notes_on_the_results": {"notes": ["Within 1.5 eV of the Fermi level the density of states, per eV and atom and averaged over about 0.1 eV, is highest (1.87) at the upper end of that range. Within 1.5 eV of the Fermi level it is lowest (0.40) at −0.65 eV."]}, "run_times": {"this_property": ["Our DFT code, r²SCAN single point with density of states (12 atoms, 120 k-points, 800-point k-mesh for the density of states): 76 s on 16 vCPUs (AMD EPYC)."]}}